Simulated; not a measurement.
{"formula": "LaAlSi", "space_group": "P-6m2", "property": "relaxed structure and formation energy", "method": {"name": "r²SCAN", "program": "dft", "known_error": "On alloys and other crystals with few anions or none in our tests, it missed measured formation enthalpies by 0.05 eV per atom and volumes by 1.5% on average. Its competing phases and elements may have used any of our builds. Put on one zero, their energies agreed within 0.13 meV per atom in nine of ten, but about one magnetic run in fifty ended in another state."}, "notes": ["A learned potential took the relaxation's first steps, and DFT finished it. No distortion of lower symmetry was looked for, except any that an order of spins or orbitals brings, so the crystal may be unstable against one.", "The hull is built from a list of measured and predicted phases of these elements, in the same method. Most of those were relaxed by a learned potential and then loosely by DFT, which in a few left the potential's cell as it was.", "The states at the Fermi level are averaged over about 0.1 eV.", "The formation energy is relative to double hcp La, fcc Al and diamond Si."], "structure": {"cell": {"a": 4.243, "c": 4.45}, "sites": [["La", "1a", 0, 0, 0], ["Al", "1d", "1/3", "2/3", 0.5], ["Si", "1f", "2/3", "1/3", 0.5]], "relaxed_in": "r²SCAN", "before_relaxation": {"source": "a calculated one from the Alexandria database", "space_group": "P-6m2", "cell": {"a": 4.263, "c": 4.364}, "sites": [["La", "1a", 0, 0, 0], ["Al", "1d", "1/3", "2/3", 0.5], ["Si", "1f", "2/3", "1/3", 0.5]]}}, "values": {"formation_energy_eV_per_atom": -0.732, "energy_above_hull_meV_per_atom": 13, "cohesive_energy_eV_per_atom": 4.8, "band_gap_eV": 0.0, "states_at_fermi_level_per_eV_per_atom": 0.23, "unenhanced_sommerfeld_coefficient_mJ_per_K2_per_mol_of_atoms": 0.53, "density_g_per_cm3": 4.64, "volume_Å3_per_atom": 23.12, "magnetic_order": "none", "dimensions_of_bonding": 3, "is_polar": false, "nearest_neighbours_Å": {"Al–Si": 2.45, "La–Al": 3.31}, "neighbours": {"La": "6 Al at 3.31 Å and 6 Si at 3.31 Å", "Al": "3 Si at 2.45 Å and 6 La at 3.31 Å", "Si": "3 Al at 2.45 Å and 6 La at 3.31 Å"}, "lowest_mixture_of_other_formulas": [{"formula": "La3Al4Si2", "space_group": "C2/m", "share_of_atoms": 0.6, "formation_energy_eV_per_atom": -0.667, "structure_is_from": "Alexandria"}, {"formula": "La2AlSi3", "space_group": "Imm2", "share_of_atoms": 0.4, "formation_energy_eV_per_atom": -0.723, "structure_is_from": "Alexandria"}], "energy_above_that_mixture_meV_per_atom": -43}, "notes_on_the_results": {"notes": ["The crystal lies 13 meV per atom above another structure of this formula, one from the Materials Project in space group I4_1md. That structure has a formation energy of −0.745 eV per atom and 23.0 Å³ per atom, and is listed with 6 atoms in its primitive cell. On its own mesh of k-points, that structure's gap is zero in r²SCAN.", "No lower state came from starting with parallel spins.", "Its electrons could fill whole bands, but these overlap the next by at least 0.73 eV."]}, "run_times": {"relaxation_and_ground_state": ["The learned potential PET-MAD, first guess at the structure, which DFT may not use (3 atoms): 10 s on 4 vCPUs (AMD EPYC).", "r²SCAN single point, 4 runs (3 atoms): from 5 s (648 k-points, light settings) to 9 s (648 k-points, spin-polarised, light settings) on 4 vCPUs (AMD EPYC), summing to 29 s.", "r²SCAN relaxation (3 atoms, 9×9×9 k-mesh, 5 steps): 10 s on 4 vCPUs (AMD EPYC).", "r²SCAN relaxation (3 atoms, 3,840 k-points, 4 steps): 12 s on 16 vCPUs (AMD EPYC).", "r²SCAN single point with band energies, 4 runs (3 atoms, 9×9×9 k-mesh): from 6 s (bands at 20 k-points) to 14 s (bands at 748 k-points) on 4 vCPUs (AMD EPYC), summing to 36 s.", "Together these used 8.9 vCPU-minutes."]}}